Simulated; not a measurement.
{"material": "amorphous SiO₂/largely crystalline HfO₂ with an oxide layer of Ho", "family": "dipole layers between amorphous silica and largely crystalline hafnia", "design": {"dopant": "Ho", "codopant": null, "share": 50}, "added_cations_1e14_per_cm2": {"Ho": 7.26}, "method": "Learned potentials made this structure. NEP89 quenched the two films, and PET-MAD relaxed them, and then, with every mass set to 25 u, melted the middle of the stack at 5000 K, held it at 3200 K for 4.5 ps, cooled it to 1400 K in 9 ps and then to 100 K, and relaxed it. r²SCAN in our DFT code at 500 eV (PAW, Γ point, dipole correction) then relaxed it for up to 12 steps, towards 0.12 eV/Å. Atoms tagged 0 stayed where the potentials put them, and those tagged 2 moved as one body. The undoped stacks' and crystalline oxides' values were calculated beforehand in our DFT code, with the same PAW files. A threshold shift is the vacuum step of a blank, which is the same stack with a layer of HfO₂, less this stack's. The learned potential is poor for open 4f shells, so it melted Y in place of Ho, and only the DFT relaxation tells the two apart. There Ho is trivalent, with its 4f electrons held in the core, so their levels are left out of the gap.", "check_against_measurements": "This method missed its check: for six elements, differences between mean shifts were 0.32 V off, where 0.25 was allowed and predicting no change gives 0.44. That supports a large change's direction, and not its size. The other quantities are unchecked. No measured shift was compared for Ho.", "limits": "There is no silicon channel, gate metal or fixed charge, and the layer was put at the interface by hand. The potentials have no explicit long-range electrostatics. PET-MAD's energies favour large dipoles more than r²SCAN's do, so it probably exaggerates differences between layers. The slab's free faces can set its gap. The melt's height is fixed by an assumed volume for each oxide, which the added thickness mostly repeats.", "note": "This is one small glass. Its step scatters from glass to glass by 0.6 to 1.2 V, depending on the layer, so only the mean of many is a prediction. A state's shares are as our DFT code divides it among the atoms, and another division would give other shares.", "caution": "Some of these results are doubtful; see the notes after them.", "zero_of_the_shifts": "The blank only adds HfO₂ to HfO₂, which should shift nothing, yet its vacuum step lies 0.26 ± 0.05 V from that of the stack with no layer, for an unknown cause. So the zero of these shifts is unsure by about that much, and those from the blank were mostly more negative than the measured ones.", "threshold_shift_of_all_cells_V": {"mean": -0.288, "standard_error": 0.065, "cells": 128, "mean_from_the_stack_with_no_layer": -0.023}, "r2SCAN": {"vacuum_step_hafnia_less_silica_eV": -1.936, "slab_gap_eV": 4.015, "highest_filled_state_shares": {"O": 0.95, "Si": 0.03, "Hf": 0.01, "Ho": 0.02}, "lowest_empty_state_shares": {"O": 0.39, "Si": 0.0, "Hf": 0.61, "Ho": 0.0}, "threshold_shift_V": -0.067, "largest_force_left_eV_per_angstrom": 0.113, "dopants": {"Ho": {"effective_coordination_number": 5.79, "oxygen_bond_angstrom": 2.268, "share_of_its_oxygens_on_Si": 0.38, "share_of_its_oxygens_on_Hf": 0.62}}, "Si_O_Si_bridges": 43, "oxygens_on_one_Si": 10, "O_O_bonds": 0}, "structure_from_the_learned_potentials": {"cell_angstrom": [10.5, 10.5, 30.0], "elements": "O O Si O Si Si Si O O O O Si O O O O O O O Si O Si O Si O Si Si O O Si O Si O O O O O Si O O Si O Si Si O O Si O O O O Si Si O O O Si O Si O O O O O O O O Si O Si Si O Hf O O Hf O Hf O O Hf O Hf O O O O O Hf Hf O O Hf O O O O Hf O O Hf O O O O O O O Hf Hf O O O O Hf O Hf O Hf Hf O O Hf Hf Hf O O Hf O O Hf O Hf O O O O Hf O Hf O O O O Ho Ho O O Ho Ho O O O O O Ho Ho O O Ho O O O Ho", "tags": "01110001101101101001010101101101101111000100010111111011000110001001110122111111122221211221121121211211112212212122222112221121222221112211212111111111111111111111", "positions_angstrom": [[1.367, 3.552, 9.372], [0.752, 4.946, 11.78], [6.904, 4.805, 9.897], [4.575, 4.68, 13.012], [2.68, 0.043, 7.577], [1.785, 3.06, 7.876], [7.221, 2.867, 6.261], [3.575, 2.522, 14.028], [9.017, 9.402, 11.332], [1.906, 1.447, 7.809], [4.92, 9.698, 13.413], [5.084, 8.585, 12.242], [5.672, 4.278, 8.964], [10.346, 8.814, 14.922], [5.165, 7.15, 13.004], [3.459, 10.0, 8.923], [2.534, 0.16, 14.632], [0.466, 3.497, 6.95], [2.461, 7.602, 8.902], [2.203, 1.693, 14.487], [6.526, 1.433, 5.859], [0.673, 7.901, 13.852], [8.234, 2.994, 7.613], [7.55, 9.902, 10.904], [9.153, 5.465, 6.883], [5.801, 5.71, 12.657], [6.812, 2.412, 11.717], [6.089, 9.77, 7.093], [7.276, 0.921, 11.357], [5.804, 9.836, 14.792], [8.081, 5.749, 9.201], [0.137, 9.401, 11.236], [5.183, 2.449, 11.796], [5.876, 3.805, 6.474], [8.475, 9.428, 17.126], [10.312, 6.527, 13.741], [7.098, 5.412, 13.607], [1.223, 3.585, 10.986], [10.291, 7.312, 8.196], [7.688, 7.738, 7.671], [4.943, 3.433, 7.784], [0.776, 0.29, 11.675], [8.811, 6.591, 8.004], [9.366, 3.856, 6.73], [3.839, 0.305, 6.429], [3.924, 8.517, 11.085], [5.399, 0.698, 6.826], [2.736, 3.273, 11.545], [10.442, 2.613, 11.278], [8.808, 1.517, 16.896], [1.15, 2.176, 13.396], [0.363, 5.056, 13.366], [7.943, 4.085, 14.054], [5.242, 8.067, 8.883], [7.443, 3.458, 10.634], [9.348, 1.022, 13.381], [3.756, 8.474, 9.455], [8.5, 3.417, 5.341], [6.584, 8.789, 8.261], [6.458, 0.796, 15.112], [1.579, 4.722, 14.346], [1.533, 9.385, 7.28], [3.312, 3.668, 7.574], [7.314, 9.8, 9.31], [6.226, 5.691, 11.094], [0.505, 9.265, 9.673], [5.182, 1.82, 8.016], [0.046, 1.492, 12.459], [7.318, 2.883, 13.179], [3.975, 3.204, 12.591], [1.046, 8.33, 8.459], [0.763, 8.35, 12.29], [8.434, 9.584, 23.125], [4.936, 0.52, 24.652], [10.3, 6.497, 18.929], [1.358, 10.447, 19.088], [1.468, 9.449, 20.95], [5.011, 5.346, 18.363], [8.413, 9.331, 21.019], [4.971, 9.1, 20.979], [9.965, 2.941, 20.391], [10.181, 5.452, 22.843], [1.429, 4.333, 23.129], [3.184, 0.196, 22.84], [3.182, 5.444, 22.834], [1.912, 7.107, 17.262], [10.184, 0.202, 22.832], [3.29, 4.242, 19.01], [1.759, 5.809, 18.808], [6.684, 6.92, 24.225], [1.432, 0.518, 24.653], [3.28, 9.475, 18.95], [4.97, 0.23, 19.036], [1.429, 2.96, 24.603], [5.014, 4.113, 21.009], [9.594, 3.913, 18.618], [4.928, 2.962, 24.607], [8.34, 5.556, 18.968], [3.181, 2.918, 22.647], [10.093, 9.221, 19.103], [6.705, 2.808, 20.405], [8.431, 5.772, 24.659], [4.957, 1.6, 20.52], [1.371, 3.813, 20.887], [3.676, 6.642, 19.367], [8.381, 1.636, 20.504], [10.182, 8.175, 22.646], [6.682, 8.173, 22.642], [6.844, 8.193, 20.517], [10.183, 6.922, 24.231], [4.933, 5.771, 24.648], [6.545, 9.401, 18.874], [10.184, 2.926, 22.645], [8.367, 4.167, 20.938], [3.184, 6.917, 24.222], [3.183, 8.17, 22.638], [10.184, 1.668, 24.227], [6.684, 0.201, 22.835], [6.684, 1.666, 24.23], [3.317, 2.998, 20.602], [10.417, 1.366, 19.129], [8.434, 0.519, 24.653], [1.433, 9.584, 23.124], [3.183, 1.667, 24.231], [10.17, 7.884, 20.578], [6.703, 4.116, 18.733], [8.432, 8.214, 24.598], [3.146, 8.161, 20.53], [4.932, 8.212, 24.596], [8.435, 2.96, 24.6], [4.932, 4.329, 23.128], [6.684, 5.448, 22.837], [8.433, 4.336, 23.13], [4.503, 1.163, 17.378], [6.746, 1.45, 18.665], [6.445, 6.705, 19.084], [1.435, 8.212, 24.597], [4.934, 9.583, 23.124], [2.587, 1.593, 19.334], [8.566, 0.403, 18.595], [1.435, 5.771, 24.654], [1.501, 6.907, 20.644], [6.678, 2.922, 22.649], [8.437, 6.828, 20.598], [10.179, 8.013, 17.128], [2.898, 5.748, 15.634], [2.144, 7.598, 14.538], [7.111, 8.851, 14.804], [2.958, 2.711, 17.379], [6.647, 7.935, 16.919], [9.574, 4.132, 13.85], [4.642, 3.938, 16.778], [1.486, 2.201, 15.884], [6.511, 8.866, 11.556], [1.158, 9.915, 17.238], [10.093, 3.363, 16.436], [2.788, 9.16, 16.062], [4.963, 9.266, 16.068], [7.869, 3.765, 15.634], [8.69, 10.432, 15.094], [1.477, 4.526, 17.195], [8.382, 6.53, 17.208], [4.858, 6.52, 16.78], [6.363, 2.41, 16.664]]}, "structure_after_r2SCAN": {"cell_angstrom": [10.5, 10.5, 30.0], "elements": "O O Si O Si Si Si O O O O Si O O O O O O O Si O Si O Si O Si Si O O Si O Si O O O O O Si O O Si O Si Si O O Si O O O O Si Si O O O Si O Si O O O O O O O O Si O Si Si O Hf O O Hf O Hf O O Hf O Hf O O O O O Hf Hf O O Hf O O O O Hf O O Hf O O O O O O O Hf Hf O O O O Hf O Hf O Hf Hf O O Hf Hf Hf O O Hf O O Hf O Hf O O O O Hf O Hf O O O O Ho Ho O O Ho Ho O O O O O Ho Ho O O Ho O O O Ho", "tags": "01110001101101101001010101101101101111000100010111111011000110001001110122111111122221211221121121211211112212212122222112221121222221112211212111111111111111111111", "positions_angstrom": [[1.367, 3.552, 9.372], [0.746, 5.057, 11.662], [6.899, 4.812, 9.891], [4.593, 4.697, 13.07], [2.68, 0.043, 7.577], [1.785, 3.06, 7.876], [7.221, 2.867, 6.261], [3.58, 2.482, 13.997], [8.997, 9.434, 11.34], [1.906, 1.447, 7.809], [4.889, 9.75, 13.36], [5.068, 8.604, 12.224], [5.672, 4.278, 8.964], [10.355, 8.89, 14.759], [5.125, 7.17, 12.996], [3.459, 10.0, 8.923], [2.55, 0.082, 14.536], [0.466, 3.497, 6.95], [2.461, 7.602, 8.902], [2.214, 1.608, 14.411], [6.526, 1.433, 5.859], [0.714, 7.954, 13.753], [8.234, 2.994, 7.613], [7.524, 9.915, 10.903], [9.153, 5.465, 6.883], [5.792, 5.744, 12.642], [6.794, 2.44, 11.696], [6.089, 9.77, 7.093], [7.218, 0.929, 11.36], [5.83, 9.965, 14.688], [8.081, 5.749, 9.201], [0.111, 9.439, 11.206], [5.165, 2.505, 11.762], [5.876, 3.805, 6.474], [8.53, 9.471, 16.931], [10.359, 6.57, 13.717], [7.133, 5.506, 13.544], [1.231, 3.653, 10.966], [10.291, 7.312, 8.196], [7.688, 7.738, 7.671], [4.943, 3.433, 7.784], [0.746, 0.336, 11.612], [8.811, 6.591, 8.004], [9.366, 3.856, 6.73], [3.839, 0.305, 6.429], [3.905, 8.524, 11.079], [5.399, 0.698, 6.826], [2.731, 3.361, 11.56], [10.442, 2.703, 11.265], [8.898, 1.55, 16.664], [1.165, 2.141, 13.348], [0.393, 5.122, 13.255], [7.984, 4.176, 13.956], [5.242, 8.067, 8.883], [7.452, 3.463, 10.608], [9.296, 1.132, 13.273], [3.756, 8.474, 9.455], [8.5, 3.417, 5.341], [6.584, 8.789, 8.261], [6.525, 0.908, 14.941], [1.638, 4.726, 14.161], [1.533, 9.385, 7.28], [3.312, 3.668, 7.574], [7.314, 9.8, 9.31], [6.184, 5.689, 11.075], [0.505, 9.265, 9.673], [5.182, 1.82, 8.016], [0.034, 1.546, 12.392], [7.289, 2.972, 13.142], [3.972, 3.238, 12.593], [1.046, 8.33, 8.459], [0.783, 8.363, 12.192], [8.495, 9.656, 22.828], [4.997, 0.591, 24.355], [10.352, 6.527, 18.684], [1.427, 10.53, 18.795], [1.555, 9.55, 20.661], [5.066, 5.452, 18.081], [8.466, 9.414, 20.717], [5.024, 9.189, 20.695], [10.024, 3.021, 20.106], [10.242, 5.523, 22.547], [1.49, 4.404, 22.832], [3.245, 0.268, 22.544], [3.243, 5.515, 22.537], [1.953, 7.156, 17.051], [10.245, 0.273, 22.536], [3.377, 4.314, 18.731], [1.812, 5.848, 18.576], [6.744, 6.991, 23.929], [1.492, 0.59, 24.356], [3.349, 9.542, 18.617], [5.038, 0.315, 18.714], [1.49, 3.032, 24.306], [5.08, 4.189, 20.721], [9.638, 3.964, 18.334], [4.989, 3.033, 24.31], [8.396, 5.624, 18.689], [3.242, 2.989, 22.35], [10.18, 9.279, 18.839], [6.763, 2.877, 20.12], [8.492, 5.843, 24.362], [5.015, 1.677, 20.215], [1.433, 3.914, 20.587], [3.737, 6.706, 19.119], [8.44, 1.725, 20.242], [10.243, 8.246, 22.349], [6.743, 8.244, 22.346], [6.899, 8.268, 20.234], [10.244, 6.993, 23.934], [4.994, 5.842, 24.351], [6.596, 9.461, 18.606], [10.245, 2.997, 22.348], [8.425, 4.249, 20.649], [3.245, 6.988, 23.925], [3.244, 8.241, 22.341], [10.245, 1.74, 23.93], [6.745, 0.272, 22.538], [6.745, 1.738, 23.934], [3.386, 3.069, 20.303], [10.485, 1.432, 18.889], [8.495, 0.59, 24.356], [1.494, 9.655, 22.828], [3.244, 1.738, 23.934], [10.225, 7.94, 20.295], [6.747, 4.172, 18.439], [8.493, 8.285, 24.302], [3.213, 8.253, 20.231], [4.993, 8.283, 24.299], [8.496, 3.032, 24.304], [4.993, 4.4, 22.831], [6.745, 5.519, 22.54], [8.494, 4.407, 22.834], [4.594, 1.348, 17.128], [6.823, 1.504, 18.399], [6.502, 6.773, 18.813], [1.496, 8.283, 24.3], [4.995, 9.654, 22.828], [2.656, 1.681, 19.024], [8.639, 0.458, 18.36], [1.496, 5.842, 24.358], [1.566, 7.009, 20.368], [6.739, 2.993, 22.353], [8.487, 6.911, 20.313], [10.233, 8.068, 16.899], [2.957, 5.791, 15.405], [2.191, 7.643, 14.403], [7.11, 8.946, 14.648], [3.043, 2.837, 17.099], [6.707, 8.026, 16.709], [9.606, 4.184, 13.7], [4.708, 4.083, 16.488], [1.498, 2.135, 15.801], [6.5, 8.858, 11.545], [1.218, 9.927, 16.984], [10.163, 3.365, 16.222], [2.91, 9.101, 15.986], [5.054, 9.461, 16.033], [7.965, 3.877, 15.537], [8.711, 10.478, 14.939], [1.54, 4.587, 16.946], [8.439, 6.631, 16.962], [4.86, 6.683, 16.544], [6.429, 2.536, 16.456]]}, "notes_on_the_results": {"known_limit": "Where our DFT code holds a lanthanide's 4f shell in the core, it uses pslibrary's PAW files with an added f projector. That projector was set by agreement with VASP, so a repeat in VASP isn't wholly independent. "}, "run_times": ["melt and quench of 2 cells with the learned potential PET-MAD, 64 runs (164 atoms): 2,412 to 5,199 s each on 4 vCPUs (AMD EPYC, Intel Xeon).", "r²SCAN relaxation in our DFT code, 128 runs (164 atoms): 117 to 1,041 s each on 16 vCPUs (AMD EPYC, Intel Xeon).", "HSE06 single point in our DFT code, 4 runs (164 atoms): 493 to 879 s each on 16 vCPUs (AMD EPYC, Intel Xeon)."]}